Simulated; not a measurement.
{"formula": "GaAl3N4", "space_group": "Cm", "property": "point defect", "of": {"defect": "Al on Ga's site"}, "method": {"name": "r²SCAN supercell at one k-point, searched from several starting structures in PBEsol, corrected for its size, and set against HSE06's band edges", "program": "VASP 6.6.1, with our DFT code for the band edges and the permittivity, and pydefect 0.10.1 for the correction", "known_error": "This sort of defect wasn't checked systematically, but donors' levels deeper than 0.1 eV were 0.4 eV from measured ones on average, and anion vacancies' 0.6 eV; formation energies were 0.5 eV off for Schottky and Frenkel pairs, nearly all in halides, and a like calculation of neutral oxygen vacancies was 0.8 eV off."}, "notes": ["Charges from +2 to −2 were calculated, in a supercell of 64 atoms whose images lie 9.7 Å apart. There, at one mean-value k-point, away from Γ, VASP relaxed 13 defect structures with PBEsol, and then, with r²SCAN, the best at each charge that the defect held. A relaxation stops, often at its first step in the second functional, once it is predicted to gain under 4 meV more in the first or 8 meV in the second, and that gain is counted. One that runs out of steps may have up to 50 meV left. The size correction (after Kumagai and Oba) uses a static permittivity of 8.1 to 9.4 by axis.", "N₂ is taken as no richer than at 1000 K and 1 bar, and all else is at 0 K.", "An electron that might trap itself beside it wasn't sought. Only the nearest neighbours are listed, so longer bonds may be left out. HSE06 often makes so wide a gap too narrow, by a few tenths of an eV or, in the widest, by over 2 eV, so levels may lie further from one edge or both than is given, and one just inside the true gap may be missed. The edges' error also passes into the formation energies of charged states, and of those with a shallow or localised carrier.", "The remaining notes are on the crystal's structure and ground state.", "The gap in r²SCAN is typically 20 to 30% too narrow, by our tests."], "caution": "Some of these results are doubtful; see the notes after them.", "values": {"host_band_gap_eV": 4.89, "stable_charges": [0], "transition_levels": [], "formation_energy_with_fermi_level_at_valence_band_top_eV": {"0": -0.11}, "formation_energy_with_fermi_level_in_mid_gap_eV": -0.11, "growth_for_these_energies": {"favours_the_defect": "most", "chemical_potentials_from_elements_at_0_K_eV": {"Al": -1.96, "Ga": 0.0}, "in_equilibrium_with": ["solid AlN from the Materials Project"]}}, "structure": {"cell": {"a": 11.437, "b": 3.125, "c": 5.41, "beta": 118.23}, "sites": [["Ga", "2a", 0, 0, 0], ["Al", "2a", 0.2479, 0, 0.5825], ["Al", "2a", 0.4992, 0, 0.4999], ["Al", "2a", 0.7503, 0, 0.0836], ["N", "2a", 0.1937, 0, 0.1936], ["N", "2a", 0.4357, 0, 0.7633], ["N", "2a", 0.6886, 0, 0.6899], ["N", "2a", 0.9389, 0, 0.2791]], "relaxed_in": "r²SCAN", "starting_structure": "an ordered model of a disordered alloy, made by putting other elements into a structure from the Materials Project or the Crystallography Open Database and relaxing it with the learned potential PET-OMat"}, "ground_state": {"method": "r²SCAN", "program": "our DFT code", "energy_above_hull_meV_per_atom": 5, "magnetic_order": "none"}, "notes_on_the_results": {"notes": ["Its formation energy is below zero at every Fermi level, so either the crystal takes up this defect in bulk, or a competing phase that would limit it isn't listed.", "Aligned by the mean electrostatic potential, HSE06's valence-band top lies 0.64 eV below r²SCAN's, and its conduction-band bottom 0.14 eV above r²SCAN's, whose gap is 4.12 eV with the supercell's settings. Unless it is said below, a deep level stays put while those edges move, so its depth changes by that edge's shift.", "The defect is neutral at every Fermi level, with no level in the gap.", "At a charge of 0, it has 4 N at 1.89 Å, where Ga had 4 N at 1.94 Å.", "These energies put the crystal 5 meV per atom above its competing phases of other formulas, which is within the functional's error, so it is taken as level with them, which narrows the chemical potentials' range or fixes them.", "With the Fermi level at the valence-band top, the formation energy is 1.63 eV at a charge of +2. By these runs that charge is never stable, and in a larger cell the defect may not keep it.", "Another form of this crystal is 3 meV per atom lower, so this one may be unstable to a distortion that this supercell can't hold."]}, "run_times": {"this_property": ["Our DFT code, r²SCAN single point (8 atoms, 120 k-points): 4 s on 4 vCPUs (Intel Xeon 6975P-C).", "Our DFT code, HSE06 single point (8 atoms, 72 k-points): 10 s on 16 vCPUs (AMD EPYC).", "Our DFT code, r²SCAN single point with band energies (8 atoms, 243 k-points, bands at 4 k-points): 7 s on 4 vCPUs (AMD EPYC 9R45).", "Our DFT code, r²SCAN DFPT Γ-point phonons, permittivity and Born charges with their ground state (8 atoms, 120 k-points, further k-points of its own for the field's response): 43 s on 4 vCPUs (Intel Xeon Platinum 8488C).", "pydefect, finite-size charge corrections, 14 runs: 2 to 3 s each on 4 vCPUs (AMD EPYC), summing to 29 s.", "Its runs, timed or not, include those on the perfect crystal, and any on an element, but not those behind its hull of competing phases."]}}